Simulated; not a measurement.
{"formula": "Sr2Ag5Ga2", "space_group": "P4/mmm", "property": "relaxed structure and formation energy", "method": {"name": "r²SCAN", "program": "dft", "known_error": "On alloys and other crystals with few anions or none in our tests, it missed measured formation enthalpies by 0.05 eV per atom and volumes by 1.5% on average. Its competing phases and elements may have used any of our builds. Put on one zero, their energies agreed within 0.13 meV per atom in nine of ten, but about one magnetic run in fifty ended in another state."}, "notes": ["A learned potential took the relaxation's first steps, and DFT finished it. No distortion of lower symmetry was looked for, except any that an order of spins or orbitals brings, so the crystal may be unstable against one.", "The hull is built from a list of measured and predicted phases of these elements, in the same method. Most of those were relaxed by a learned potential and then loosely by DFT, which in a few left the potential's cell as it was.", "In our tests the cohesive energies of 22 transition metals missed by 0.4 eV per atom on average, and a compound carries its elements' errors in proportion.", "The states at the Fermi level are averaged over about 0.1 eV.", "A label such as Sr1 counts that element's sites, in the structure's order.", "The formation energy is relative to fcc Sr (ferromagnetic in r²SCAN, unlike the real metal; the moments lower that metal by about 8 meV per Sr atom), fcc Ag and α-Ga.", "Our list of phases has no other structure of this formula, so none was compared."], "structure": {"cell": {"a": 4.713, "c": 9.018}, "sites": [["Sr", "1a", 0, 0, 0], ["Sr", "1b", 0, 0, 0.5], ["Ag", "1c", 0.5, 0.5, 0], ["Ag", "4i", 0, 0.5, 0.2293], ["Ga", "2h", 0.5, 0.5, 0.3552]], "relaxed_in": "r²SCAN", "before_relaxation": {"source": "a calculated one from the Alexandria database", "space_group": "P4/mmm", "cell": {"a": 4.592, "c": 9.845}, "sites": [["Sr", "1a", 0, 0, 0], ["Sr", "1b", 0, 0, 0.5], ["Ag", "1c", 0.5, 0.5, 0], ["Ag", "4i", 0, 0.5, 0.2295], ["Ga", "2h", 0.5, 0.5, 0.3634]]}}, "values": {"formation_energy_eV_per_atom": -0.202, "energy_above_hull_meV_per_atom": 120, "cohesive_energy_eV_per_atom": 2.83, "band_gap_eV": 0.0, "states_at_fermi_level_per_eV_per_atom": 0.41, "unenhanced_sommerfeld_coefficient_mJ_per_K2_per_mol_of_atoms": 0.97, "density_g_per_cm3": 7.08, "volume_Å3_per_atom": 22.26, "magnetic_order": "none", "dimensions_of_bonding": 3, "is_polar": false, "nearest_neighbours_Å": {"Ga–Ga": 2.61, "Ag–Ga": 2.62, "Ag–Ag": 3.13, "Sr–Ag": 3.13}, "neighbours": {"Sr1": "12 Ag (8 at 3.13 and 4 at 3.33 Å) [cuboctahedron]", "Sr2": "8 Ag at 3.39 Å and 8 Ga at 3.58 Å", "Ag1": "8 Ag at 3.13 Å, 2 Ga at 3.20 Å and 4 Sr at 3.33 Å", "Ag2": "2 Ga at 2.62 Å (129° apart), 4 Sr (2 at 3.13 and 2 at 3.39 Å) and 6 Ag (2 at 3.13 and 4 at 3.33 Å)", "Ga": "1 Ga at 2.61 Å, 5 Ag (4 at 2.62 and 1 at 3.20 Å) and 4 Sr at 3.58 Å"}, "lowest_mixture_of_other_formulas": [{"formula": "SrAg5", "space_group": "P6/mmm", "share_of_atoms": 0.667, "formation_energy_eV_per_atom": -0.181, "structure_is_from": "the Materials Project"}, {"formula": "SrGa2", "space_group": "P6/mmm", "share_of_atoms": 0.333, "formation_energy_eV_per_atom": -0.602, "structure_is_from": "the Materials Project"}], "energy_above_that_mixture_meV_per_atom": 120}, "notes_on_the_results": {"notes": ["No lower state came from starting with parallel spins."]}, "run_times": {"relaxation_and_ground_state": ["The learned potential PET-MAD, first guess at the structure, which DFT may not use (9 atoms): 15 s on 4 vCPUs (AMD EPYC).", "r²SCAN single point, 5 runs (9 atoms): from 8 s (75 k-points, spin-polarised) to 18 s (432 k-points) on 4 vCPUs (AMD EPYC), summing to 64 s.", "r²SCAN relaxation (9 atoms, 192 k-points, 6 steps): 18 s on 4 vCPUs (AMD EPYC).", "r²SCAN relaxation (9 atoms, 432 k-points, 5 steps): 13 s on 16 vCPUs (AMD EPYC).", "r²SCAN single point with band energies (9 atoms, 216 k-points, bands at 121 k-points): 9 s on 16 vCPUs (AMD EPYC).", "Together these used 12 vCPU-minutes."]}}